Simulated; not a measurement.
{"material": "amorphous Sc₀.₉Hf₀.₁O₁.₅₅ on GaN", "family": "amorphous insulators on GaN and silicon carbide", "design": {"channel": "GaN", "host": "Sc", "guest": "Hf", "share": 0.1, "nitrogen": 0}, "what": "one cell of amorphous Sc₀.₉Hf₀.₁O₁.₅₅", "formula": "Hf4Sc36O62", "method": "Quenched from the melt with the learned potential PET-MAD, which also gave the vibrations, and relaxed with its cell in r²SCAN (our DFT code). The gap with vibrations is from one snapshot, so its difference from the gap at rest is noisy. A gap is at Γ. It passes over one filled level for every 20 anions, and up to as many empty ones that are spread over fewer than ten atoms. Our DFT code is version 0.2.0, and VASP is version 6.6.1, in our patched build r10. PET-MAD gives forces in two ways, as the gradient of its energy and by a quicker direct prediction, which needn't agree with it. This cell was quenched with the gradient, and the glasses in the method's own check against measurements with the direct forces. The optical permittivity is from r²SCAN in VASP.", "check_against_measurements": {"summary": "Barriers for holes were compared with 18 photoemission values from three groups, mostly of simple oxides on GaN. A change of insulator within one group's values was 0.63 eV off, against 1.03 eV for predicting no change, but among the metal oxides alone it was hardly better than predicting no change. Barriers for electrons failed the same check (1.6 eV off, no better than no change), and oxynitrides, the interface's own dipole and the other properties are unchecked.", "properties": {"barrier for holes": {"bar": "missed, with an error in a change of 0.63 eV, where 0.5 was allowed and predicting no change gives 1.03", "least_change_taken_as_resolved": "0.65 eV"}}, "failed": {"barrier for electrons": "an error in a change of 1.63 eV, against a bar of 0.50 and 1.60 for predicting no change"}}, "known_limit": "Against 12 measured cases on GaN and SiC, ten of this method's conduction edges were within about 0.8 eV, as often high as low. MgO's was about 3 eV too low, and that of an oxide of Al and Ti 1.5 eV too high. So a change in the barrier for electrons between insulators was no better than predicting none.", "caveats": ["By our own rule, a cell is partly crystallised if its cations' strongest Bragg peak is over half a perfect crystal's. Glassy ones have 0.15 to 0.4 of it, and some lie between.", "The hybrid's gaps of these glasses can miss those of real films by about 2 eV either way. Silica's is 9.9 eV against a measured 8.9 (Afanas'ev and Stesmans, 2000), and MgO's barriers on GaN are 2.3 eV for holes and 0.1 for electrons, against a measured 1.2 and 2.8 (Supardan and colleagues, 2019)."], "quench_ps": 13.8, "partly_crystallised": false, "density_g_cm3": 4.209, "optical_permittivity_zz": 4.089, "gap_ev": {"r2scan": 4.295, "hse06": 5.454, "dielectric_dependent_pbe0": 6.157, "dielectric_dependent_pbe0_with_vibrations": 5.984}, "cations": {"Hf": {"anions_around": 6.5, "median_bond_angstrom": 2.129}, "Sc": {"anions_around": 5.667, "median_bond_angstrom": 2.097}}, "largest_force_left_ev_angstrom": 0.023, "structure_from_learned_potential": {"lattice_angstrom": [[10.906, 0.0, 0.0], [0.0, 10.906, 0.0], [0.0, 0.0, 10.906]], "sites_fractional": [["Sc", 0.6855, 0.4215, 0.051], ["O", 0.3056, 0.2246, 0.0765], ["Sc", 0.9789, 0.7951, 0.7341], ["O", 0.906, 0.9683, 0.3851], ["Sc", 0.5816, 0.3037, 0.7428], ["O", 0.9871, 0.2674, 0.3858], ["O", 0.4045, 0.1445, 0.5582], ["O", 0.5931, 0.4336, 0.891], ["O", 0.0552, 0.783, 0.171], ["Sc", 0.228, 0.8314, 0.2469], ["Hf", 0.7896, 0.0923, 0.7356], ["Sc", 0.132, 0.4088, 0.0486], ["O", 0.5698, 0.0342, 0.1141], ["O", 0.858, 0.6969, 0.8559], ["Sc", 0.214, 0.6482, 0.5484], ["O", 0.3756, 0.9055, 0.665], ["O", 0.3554, 0.8985, 0.3857], ["Sc", 0.9426, 0.3801, 0.2506], ["Sc", 0.0619, 0.9267, 0.4906], ["O", 0.9142, 0.4784, 0.6479], ["O", 0.9695, 0.3632, 0.9499], ["O", 0.5489, 0.2918, 0.1054], ["Sc", 0.4601, 0.8156, 0.5344], ["Sc", 0.4062, 0.3901, 0.9712], ["Sc", 0.3937, 0.0839, 0.7339], ["O", 0.5931, 0.7697, 0.9352], ["Sc", 0.9304, 0.1869, 0.0258], ["Sc", 0.4822, 0.6842, 0.0743], ["O", 0.2304, 0.6093, 0.7279], ["O", 0.9264, 0.4999, 0.4107], ["O", 0.7229, 0.1874, 0.3667], ["O", 0.6608, 0.5692, 0.4057], ["O", 0.0532, 0.029, 0.0678], ["O", 0.1695, 0.6905, 0.3667], ["Sc", 0.2495, 0.4242, 0.709], ["Hf", 0.5217, 0.4885, 0.4995], ["O", 0.1859, 0.471, 0.5288], ["Hf", 0.8049, 0.5831, 0.5338], ["Sc", 0.2929, 0.0791, 0.4316], ["Sc", 0.532, 0.5683, 0.7773], ["Sc", 0.4331, 0.1098, 0.0131], ["O", 0.1327, 0.9821, 0.3156], ["Sc", 0.9224, 0.3399, 0.7795], ["O", 0.9457, 0.1388, 0.8455], ["O", 0.2413, 0.4243, 0.8951], ["Sc", 0.227, 0.6373, 0.9057], ["Sc", 0.4962, 0.94, 0.267], ["Sc", 0.0257, 0.3783, 0.5299], ["Sc", 0.8752, 0.1443, 0.4523], ["O", 0.6606, 0.5302, 0.643], ["O", 0.7506, 0.2633, 0.8078], ["O", 0.5943, 0.3171, 0.5407], ["O", 0.2572, 0.2137, 0.32], ["O", 0.2196, 0.0559, 0.8245], ["O", 0.4163, 0.4316, 0.3609], ["O", 0.8106, 0.0573, 0.1183], ["O", 0.8249, 0.8111, 0.1141], ["O", 0.3109, 0.7979, 0.9516], ["O", 0.4376, 0.4434, 0.6795], ["O", 0.1012, 0.4861, 0.2354], ["O", 0.5946, 0.8994, 0.4307], ["O", 0.3479, 0.6961, 0.1986], ["Sc", 0.3985, 0.2947, 0.2383], ["Sc", 0.7719, 0.8728, 0.4748], ["O", 0.4014, 0.6436, 0.5037], ["Sc", 0.9466, 0.9369, 0.1933], ["O", 0.8432, 0.7251, 0.3781], ["O", 0.4701, 0.9953, 0.88], ["Sc", 0.0025, 0.6379, 0.2947], ["Sc", 0.7134, 0.7796, 0.7893], ["O", 0.4357, 0.2381, 0.8532], ["O", 0.1552, 0.0651, 0.5523], ["O", 0.4929, 0.1253, 0.3258], ["O", 0.075, 0.8023, 0.8901], ["O", 0.5486, 0.743, 0.6989], ["O", 0.9064, 0.2138, 0.6194], ["O", 0.0786, 0.7692, 0.5839], ["O", 0.0909, 0.582, 0.0075], ["O", 0.4147, 0.5872, 0.9234], ["O", 0.807, 0.7554, 0.6186], ["Sc", 0.7234, 0.6682, 0.2355], ["Sc", 0.6897, 0.9108, 0.0383], ["O", 0.9572, 0.9669, 0.6638], ["O", 0.3249, 0.4457, 0.1341], ["O", 0.1071, 0.3048, 0.6986], ["O", 0.7505, 0.9487, 0.8494], ["Sc", 0.4382, 0.8312, 0.827], ["O", 0.0518, 0.2611, 0.1447], ["Sc", 0.1784, 0.1255, 0.1795], ["Sc", 0.1831, 0.9362, 0.9591], ["Sc", 0.9516, 0.6967, 0.0171], ["Hf", 0.5855, 0.1424, 0.4979], ["O", 0.608, 0.5605, 0.1307], ["O", 0.5939, 0.1228, 0.6955], ["O", 0.745, 0.0408, 0.556], ["O", 0.869, 0.5699, 0.1639], ["Sc", 0.08, 0.1166, 0.7154], ["O", 0.5915, 0.8033, 0.1831], ["O", 0.8008, 0.304, 0.1378], ["Sc", 0.2806, 0.5455, 0.2831], ["Sc", 0.6767, 0.1714, 0.1927], ["O", 0.3062, 0.9797, 0.1247]]}, "structure_after_r2scan": {"lattice_angstrom": [[11.041, 0.002, 0.052], [0.002, 11.028, 0.29], [0.052, 0.29, 10.78]], "sites_fractional": [["Sc", 0.6765, 0.4162, 0.031], ["O", 0.3172, 0.2172, 0.0834], ["Sc", 0.9656, 0.7988, 0.7379], ["O", 0.9151, 0.9731, 0.3853], ["Sc", 0.5758, 0.3053, 0.74], ["O", 0.9851, 0.2756, 0.389], ["O", 0.4132, 0.1364, 0.5534], ["O", 0.5609, 0.434, 0.8804], ["O", 0.0595, 0.7895, 0.1754], ["Sc", 0.2362, 0.8303, 0.2442], ["Hf", 0.7837, 0.0967, 0.7402], ["Sc", 0.1277, 0.4153, 0.0439], ["O", 0.5686, 0.0337, 0.1113], ["O", 0.8521, 0.6859, 0.8648], ["Sc", 0.2228, 0.6526, 0.5509], ["O", 0.3766, 0.9026, 0.6611], ["O", 0.371, 0.8913, 0.3807], ["Sc", 0.9393, 0.3891, 0.2476], ["Sc", 0.0679, 0.9285, 0.4976], ["O", 0.9023, 0.4763, 0.6501], ["O", 0.9746, 0.3642, 0.9465], ["O", 0.5507, 0.3013, 0.1081], ["Sc", 0.4706, 0.8128, 0.5413], ["Sc", 0.4021, 0.3613, 0.973], ["Sc", 0.3853, 0.0788, 0.7326], ["O", 0.5929, 0.7887, 0.9497], ["Sc", 0.9313, 0.1913, 0.0323], ["Sc", 0.5019, 0.6799, 0.0816], ["O", 0.2795, 0.6034, 0.7257], ["O", 0.921, 0.503, 0.4129], ["O", 0.7304, 0.1855, 0.3633], ["O", 0.666, 0.5656, 0.3973], ["O", 0.048, 0.0404, 0.0797], ["O", 0.1804, 0.6857, 0.3666], ["Sc", 0.2475, 0.4148, 0.7045], ["Hf", 0.5233, 0.4837, 0.4878], ["O", 0.1732, 0.4829, 0.5399], ["Hf", 0.7965, 0.5837, 0.537], ["Sc", 0.2996, 0.0656, 0.4355], ["Sc", 0.4884, 0.5676, 0.7498], ["Sc", 0.4199, 0.0844, 0.0136], ["O", 0.1516, 0.9776, 0.3268], ["Sc", 0.9162, 0.3362, 0.7814], ["O", 0.9391, 0.1393, 0.8494], ["O", 0.248, 0.4247, 0.8929], ["Sc", 0.2454, 0.6299, 0.9053], ["Sc", 0.5175, 0.9372, 0.2787], ["Sc", 0.0173, 0.3835, 0.5309], ["Sc", 0.8794, 0.1441, 0.4542], ["O", 0.6434, 0.5295, 0.6379], ["O", 0.7434, 0.2681, 0.8187], ["O", 0.5999, 0.3168, 0.531], ["O", 0.2631, 0.2048, 0.3238], ["O", 0.2128, 0.0646, 0.8237], ["O", 0.4117, 0.4348, 0.354], ["O", 0.8069, 0.0597, 0.1202], ["O", 0.8264, 0.8139, 0.1158], ["O", 0.273, 0.8058, 0.9185], ["O", 0.4279, 0.4185, 0.6597], ["O", 0.1004, 0.4901, 0.2349], ["O", 0.6072, 0.9006, 0.4399], ["O", 0.3464, 0.6936, 0.1813], ["Sc", 0.4018, 0.2906, 0.2432], ["Sc", 0.7828, 0.8766, 0.4841], ["O", 0.4164, 0.6407, 0.5152], ["Sc", 0.942, 0.9344, 0.1945], ["O", 0.8463, 0.7293, 0.3843], ["O", 0.4629, 0.9869, 0.8756], ["Sc", 0.009, 0.6402, 0.3025], ["Sc", 0.7067, 0.77, 0.8035], ["O", 0.4295, 0.2253, 0.8524], ["O", 0.1617, 0.0638, 0.5582], ["O", 0.5054, 0.1273, 0.3218], ["O", 0.0305, 0.837, 0.899], ["O", 0.5496, 0.7427, 0.7069], ["O", 0.8999, 0.2163, 0.6216], ["O", 0.0869, 0.7684, 0.5984], ["O", 0.0937, 0.5893, 0.9944], ["O", 0.4284, 0.6257, 0.918], ["O", 0.803, 0.7503, 0.6265], ["Sc", 0.735, 0.6668, 0.2369], ["Sc", 0.6938, 0.9168, 0.038], ["O", 0.9555, 0.9685, 0.6523], ["O", 0.3199, 0.4401, 0.1266], ["O", 0.1002, 0.3031, 0.6982], ["O", 0.7552, 0.9414, 0.8456], ["Sc", 0.4315, 0.8229, 0.832], ["O", 0.0546, 0.2664, 0.1487], ["Sc", 0.1787, 0.1267, 0.1837], ["Sc", 0.1623, 0.941, 0.9578], ["Sc", 0.9528, 0.7014, 0.0192], ["Hf", 0.5926, 0.1438, 0.4987], ["O", 0.633, 0.5606, 0.1191], ["O", 0.5982, 0.1284, 0.6987], ["O", 0.7476, 0.0415, 0.561], ["O", 0.8855, 0.5792, 0.1716], ["Sc", 0.0732, 0.1179, 0.7134], ["O", 0.5979, 0.7975, 0.1958], ["O", 0.7998, 0.3094, 0.1293], ["Sc", 0.2774, 0.5418, 0.2695], ["Sc", 0.6753, 0.1741, 0.1905], ["O", 0.2907, 0.9748, 0.1102]]}, "run_times": ["r²SCAN and HSE06 on the channel's crystal in our DFT code (4 atoms): 11 s on 16 vCPUs (Intel Xeon).", "melt and quench of the insulator on the channel with PET-MAD, 10 runs (284 atoms): 845 to 1,725 s each on 16 vCPUs (AMD EPYC, Intel Xeon).", "r²SCAN relaxation of the stack in our DFT code, 10 runs (374 atoms): 488 to 938 s each on 16 vCPUs (Intel Xeon).", "melt, quench and vibrations of the glass with PET-MAD, on its energy's gradient, 6 runs (102 atoms): 3,216 to 3,422 s each on 4 vCPUs (AMD EPYC).", "r²SCAN relaxation of the glass in our DFT code, 6 runs (102 atoms): 99 to 364 s each on 16 vCPUs (AMD EPYC, Intel Xeon).", "levels of the glass in our DFT code, once with HSE06 and twice with dielectric-dependent PBE0, 6 runs (102 atoms): 212 to 529 s each on 16 vCPUs (AMD EPYC, Intel Xeon)."]}